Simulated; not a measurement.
{"subject": "Segregation of Cl in place of Mo to the metastable form of the coincidence interface of tetragonal MoSi2(110) with O-terminated α-quartz SiO2(0001)", "series": ["Guests in place of Mo at the metastable form of the coincidence interface of tetragonal MoSi2(110) with O-terminated α-quartz SiO2(0001), in which the guest changes", "Cl in place of Mo at the interfaces of MoSi2 (C11b), in which the other material or the faces that meet changes"], "method": "Plane-wave PAW r²SCAN, at a cutoff of 540 eV, with no spin–orbit coupling, zero-point energy or entropy. The periodic cell has 260 sites and one guest for every 1.59 nm² of the interface, 13.6 Å from its images. Its size is fixed, and its second interface, whose atoms are held, is 11.6 Å away across the MoSi2. The learned potential PET-MAD proposed forms at the interface from 52 starts. r²SCAN relaxed 4 of those forms, mostly the likeliest to be lowest. The perfect crystal, in a cell of 81 sites, was searched likewise. Throughout, the perfect crystal included, the guest replaces one Mo atom. It may prefer another sort of site, which isn't compared here. A guest beside a vacancy wasn't tried, and a large one may lie lower there. Nor was it tried on the sites of the SiO2 or inside that, where it may lie lower. Relaxations ran to 0.015 eV/Å, looser than the program's default, on 2 k-points with a Gaussian smearing of 0.25 eV. Each energy is a single point on 16 k-points, at a smearing of 0.15 eV, with a search for lower electronic states, extrapolated to no smearing. In those the program solves a few k-points and interpolates to the rest, which isn't its default, and the search's trials take a coarser mesh. The other cells' meshes are about as dense. The other methods are such single points on r²SCAN's lowest structures, scaled to their own volume of MoSi2: PBEsol (510 eV, lengths × 0.9978) and RPBE (510 eV, lengths × 1.0101). Neighbours are an element's atoms up to 1.25 times as far as its nearest. A segregation energy is a form's energy less that of the guest's lowest form in the perfect crystal, so a negative one means that the interface binds it. The perfect crystal's lowest form was also relaxed in r²SCAN in a cell of 432 sites. That changes its lowest energy by -0.06 eV in r²SCAN, -0.04 eV in PBEsol and -0.05 eV in RPBE, and the segregation energies count from there. Whether the guest would dissolve or precipitate isn't tested.", "known_errors": "In our tests on 6 cases at interfaces, twice the area moved the lowest segregation energy by 0.04 eV on average (8% of the mean size, and at most 0.11 eV), and the change in the work of separation by 0.07 eV on average (8% of the mean size, and at most 0.18 eV). Harder searches on other potentials found a form over 0.05 eV lower, in the bulk or at the interface, in none of 20 random cases, and on the faces in 4 of 20. None of those tests had a compound wire or SiO2. In MoSi2 and WSi2 a defect's energy can converge slowly with the cell's size. So a weak binding's sign may differ at a lower coverage. ", "lab_check": "Too few measurements could be compared to pass or fail our segregation energies at interfaces. Against the only one, a loosely measured enthalpy at Al's interface with Al₂O₃, r²SCAN bound the guest too weakly, by 57% of the measured size.", "clean_interface": {"method": "r²SCAN", "surface_cells_of_wire_and_partner": [9, 7], "angle_between_their_shortest_lattice_vectors_deg": 19.0, "wire_strain_percent": 0, "partner_principal_strains_percent": [4.4, 4.0], "wire_thickness_A": 11.6, "partner_thickness_A": 11.4, "wire_atoms_in_a_full_layer": 27, "wire_atoms_added_at_the_interface": 6, "wires_outer_layers": [{"atoms": 6, "spacing_from_the_partners_first_layer_A": 0.78}, {"atoms": 27, "spacing_from_the_partners_first_layer_A": 2.94}], "pairs_across_the_interface": {"Mo-O": {"shortest_A": 1.95, "within_2.64_A": {"pairs_per_nm2": 1.3, "mean_A": 2.05}}, "Mo-Si": {"shortest_A": 3.42}, "Si-O": {"shortest_A": 1.62, "within_2.12_A": {"pairs_per_nm2": 7.5, "mean_A": 1.64}}, "Si-Si": {"shortest_A": 2.99}}, "work_of_separation_J_m2": 5.2, "parted_face": "The faces keep the interface's own arrangement or number of atoms, so they aren't both perfect.", "work_of_adhesion_against_a_perfect_face_J_m2": 4.78, "work_of_parting_one_layer_within_the_wire_J_m2": 3.61, "bonds_that_the_partners_bare_face_formed_A": {"O-O": [1.46, 1.46, 1.59, 1.61, 1.62]}, "partner": "Every layer of it has distorted, by 0.37 to 0.95 Å.", "found_by": "learned potentials' searches over translations and the number of the wire's formula units, with the lowest forms relaxed in r²SCAN. The orientation and termination were chosen, and the interface was kept sharp.", "antisites": "The clean interface already has Mo near a site of the crystal's Si (1.1 Å from the plane). Sites here are named by their atoms in the clean cell. So a guest or vacancy in such an atom's place is really on the other sublattice, and its binding includes that antisite's removal, while the other element in its place restores the crystal's order."}, "doubts": ["Some of these results are doubtful; see the notes after them."], "in_the_perfect_crystal": [{"form": "in place of Mo", "r²SCAN": {"site_without_the_guest": {"neighbours": "10 Si at a mean 2.60 Å and 4 Mo at a mean 3.20 Å", "Voronoi_volume_A3": 13.3}, "guest_off_that_site_A": 0.9, "guest_to_neighbours_A": {"Si": [2.08, 2.46, 2.46, 2.46, 2.46]}, "guest_Voronoi_volume_A3": 14.3, "largest_move_of_the_host_A": 0.36, "guest_Bader_charge_e": -1.06}}], "at_the_interface": [{"form": "off its site, 0.2 Å from the plane, towards the SiO2, with one Mo site left empty 1.9 Å away", "such_places_per_nm2": 0.63, "r²SCAN": {"site_without_the_guest": {"neighbours": "1 O at a mean 1.95 Å and 3 Si at a mean 2.74 Å", "Voronoi_volume_A3": 16.4}, "guest_off_that_site_A": 1.92, "guest_to_neighbours_A": {"Si": [2.31], "Mo": [2.51], "O": [3.09, 3.1, 3.43, 3.48, 3.85]}, "guest_Voronoi_volume_A3": 27.0, "largest_move_of_the_host_A": 1.54, "guest_Bader_charge_e": -0.67, "segregation_energy_eV": -8.12}}, {"form": "in place of Mo, 0.5 Å from the plane", "such_places_per_nm2": 0.63, "r²SCAN": {"site_without_the_guest": {"neighbours": "4 Mo at a mean 2.77 Å, 1 O at a mean 2.66 Å and 6 Si at a mean 2.87 Å", "Voronoi_volume_A3": 17.2}, "guest_off_that_site_A": 1.28, "guest_to_neighbours_A": {"Si": [2.22], "Mo": [2.64, 2.69], "O": [3.03, 3.4, 3.44, 3.47]}, "guest_Voronoi_volume_A3": 21.6, "largest_move_of_the_host_A": 0.33, "guest_Bader_charge_e": -0.74, "segregation_energy_eV": -6.94}}, {"form": "off its site, on the plane, with one Mo site (the roomiest) left empty 2.2 Å away", "such_places_per_nm2": 0.63, "r²SCAN": {"site_without_the_guest": {"neighbours": "7 Si at a mean 2.56 Å and 3 Mo at a mean 3.02 Å", "Voronoi_volume_A3": 17.3}, "guest_off_that_site_A": 2.19, "guest_to_neighbours_A": {"Si": [2.26, 2.49], "O": [2.86, 2.91, 3.41, 3.52]}, "guest_Voronoi_volume_A3": 22.8, "largest_move_of_the_host_A": 0.75, "guest_Bader_charge_e": -0.75, "segregation_energy_eV": -5.55}}], "lowest_form": {"segregation_energy_eV": {"r²SCAN": -8.12, "PBEsol": -7.46, "RPBE": -7.41}, "agreement": "The methods agree on the sign. In r²SCAN, PBEsol and RPBE the interface binds the guest. They span 0.71 eV, or 9% of the largest."}, "cohesion": {"method": "The cell is parted between its two materials by 13 Å of vacuum, with a dipole correction, and relaxed. The change in the work of separation is the guest's energy on the faces less that in its lowest form at the interface (Rice and Wang's measure), so a positive one strengthens it and a negative one embrittles it. This is ideal brittle parting, with no plasticity, and it matters only as far as the guest gathers there. r²SCAN relaxed 3 of the potential's forms on the faces. The two materials stay joined at the cell's second interface.", "lab_check": "This sort missed its lab check, of the sign of a guest's effect on adhesion. With the guest in the lowest form that counted on either face, r²SCAN (in some cases r²SCAN+rVV10) had the right sign in 12 of 13 cases where it lowers a measured adhesion, and in 6 of 11 where it raises one (3 of 11 before we found values on oxides' faces unsound, and stopped counting them). With the guest kept on the wire's face those were 9 of 13 and 9 of 11. Most of the measurements are loose, and a bare face can be far more reactive than a real one.", "doubts": ["The bare oxygen-rich face is far more reactive than a real one, and the lowest way of pairing its oxygens wasn't searched for.", "Some of these results are doubtful; see the notes after them."], "with_the_guest_on_the_face_of_the_wire": {"form": "in place of Mo, in the outermost plane of the face of MoSi2", "r²SCAN": {"site_without_the_guest": {"neighbours": "4 Si at a mean 2.50 Å and 1 Mo at a mean 2.47 Å"}, "guest_off_that_site_A": 1.08, "guest_to_neighbours_A": {"Si": [2.34], "Mo": [2.63]}, "largest_move_of_the_host_A": 0.87, "guest_Bader_charge_e": -0.67, "segregation_energy_eV": -9.13}, "change_in_work_of_separation_eV_per_guest": {"r²SCAN": -1.01, "PBEsol": -1.16, "RPBE": -1.09}, "at_this_coverage": {"r²SCAN": {"J_m2": -0.1, "percent_of_the_clean_work": -2.0}}, "agreement": "The methods agree on the sign. In r²SCAN, PBEsol and RPBE it lowers the work of this parting, which may not be the easiest. They span 0.15 eV, or 13% of the largest."}, "with_the_guest_on_the_face_of_the_other_material": "No value is given. That parting may be the easier one.", "notes_on_the_results": {"doubts": ["Relaxed again without the guest, the host of the form on the MoSi2 ends in another form, 0.30 eV below the clean parted cell in r²SCAN. The guest's energies there count from that host. If it takes that form only once the guest has gone, they're too high by as much.", "In r²SCAN, PBEsol and RPBE, on the faces, the cell without the guest is magnetic, and the guest can change its moments.", "The clean MoSi2 parts more easily within itself, so this isn't where the joint would break, and its own atoms may also gain by staying on the other face.", "So its faces are metastable, and the value of a guest that disturbs them is unsure by up to about 1.0 eV."]}}, "structure": {"about": "The lowest form at the interface, relaxed in r²SCAN, in Å, from the guest outwards. The interface is normal to z.", "cell": [[13.552, 0.0, 0.0], [6.744, 11.755, 0.0], [-0.349, -0.021, 22.942]], "atoms": "Cl 0.00 0.00 0.00; Si -1.26 0.16 -1.94; Mo 1.03 -1.20 -1.95; O 1.41 -0.79 2.63; O -1.32 2.80 0.25; Si -1.29 -2.39 -1.97; O -1.14 -1.57 2.83; O 3.01 1.18 1.30; Si 2.86 -0.20 2.15; Mo -1.32 2.86 -1.72; Si 3.29 0.15 -1.89; Si 0.19 -1.14 3.67; O -3.37 -0.88 1.64; Si -2.51 -2.13 2.23; O -2.21 -3.23 1.03; O 3.65 -1.35 1.29; O 0.25 -3.98 1.33; Mo -3.57 -1.13 -1.92; Mo -0.14 0.80 -4.14; Si -1.77 3.47 1.65; Si -1.02 -4.16 0.32; Si -4.26 -0.57 0.31; Si -3.59 1.49 -1.89; Si 1.09 -3.74 -1.90; Si 3.25 -2.49 -1.91; Si -0.07 -1.82 -4.13; O -0.14 0.19 4.53; O -2.90 2.55 2.40; O -0.49 3.70 2.63; Si 1.15 4.07 -1.79; Si 2.13 -0.49 -4.10; Si 4.11 2.23 0.60; Mo 3.37 2.75 -1.87; Si -2.37 -0.50 -4.19; Si 2.14 2.10 -4.01; O 3.64 0.08 3.53; Si -2.35 2.13 -4.11; Si 4.90 -1.67 0.28; Mo -3.49 -3.69 -1.23; Si -0.11 3.38 -4.03; O 0.44 -2.38 4.71; O 0.80 2.67 4.70; Si 0.67 3.96 3.73; Mo -1.24 -5.01 -1.91; O 2.47 -4.07 2.80; Si 1.28 -4.95 2.15; O -3.48 -2.86 3.30; O 2.14 4.16 3.10; O -2.42 4.93 1.27; Mo 2.17 -3.15 -4.17; Mo -2.38 -3.13 -4.10; O -5.62 0.13 0.91; O 4.16 3.56 1.57; Si -3.51 4.07 -1.94; Si 0.27 1.39 5.54; Si -1.19 5.42 -1.98; Si -4.22 2.42 3.35; Mo 5.50 -1.19 -1.98; Si 5.53 1.40 -1.91; O 5.72 1.68 0.93; Si -0.09 -4.44 -4.14; O -4.10 1.15 4.37; Mo 4.42 0.79 -4.17; Si -5.84 0.19 -1.98; Si 3.36 4.77 2.24; Mo -4.62 0.81 -4.15; Si 4.41 -1.82 -4.15; Mo 3.34 -5.11 -1.94; O 2.71 5.76 1.13; Si -4.62 -1.81 -4.14; Si -1.20 0.16 -6.41; Si 5.10 0.48 4.07; Mo 1.03 -1.16 -6.37; Si -5.81 -2.44 -1.91; O 0.36 -5.75 3.21; Si 3.32 5.37 -1.92; Si 1.02 1.46 -6.38; Mo 2.13 4.73 -4.14; O 3.85 -2.80 4.63; Si -0.37 -3.39 5.72; Mo -2.37 4.72 -4.15; O -1.04 1.89 6.36; Si -3.43 5.77 0.31; O 1.44 0.83 6.53; O -1.20 -4.52 4.88; Si 3.75 -4.18 3.81; Si 4.39 3.39 -4.09; Si -4.95 -2.73 3.99; O 6.29 0.23 2.99; Si -1.23 -2.48 -6.42; O 0.34 5.31 4.55; O -3.12 -0.40 6.29; O -5.02 -1.34 4.78; Si -4.47 0.02 5.48; Mo -1.23 2.76 -6.40; O 5.12 2.04 4.46; Si -4.65 3.41 -4.16; Si 5.56 4.07 -1.88; O -4.35 3.81 4.19; O -1.47 -2.52 6.56; Si 3.30 0.16 -6.39; Si -1.03 -5.88 4.03; Si 6.96 1.11 1.81; O 3.05 -1.31 6.54; O -6.16 -2.74 2.91; Mo -3.48 -1.16 -6.39; Si 2.18 -5.74 -4.14; Si -3.48 1.45 -6.40; Si -2.35 -5.72 -4.15; Si 4.38 -1.81 5.79; O 5.27 -0.53 5.31; Si 1.05 -3.78 -6.40; Si -5.31 -5.34 0.38; Si -4.58 -4.41 -4.15; Si 3.30 -2.49 -6.39; O -2.42 4.14 5.92; Si 1.02 4.06 -6.40; Mo 3.28 2.74 -6.42; Si 2.23 -0.25 7.44; Mo -5.65 -5.02 -1.95; O 4.41 5.69 3.08; Si -2.42 -1.44 7.32; O 0.71 -4.17 6.66; Si -1.67 3.23 7.02; O 3.52 -5.50 4.69; O 3.81 3.54 6.16; Si -3.75 4.83 5.29; Si -6.89 -0.51 -4.20; Si 6.67 2.12 -4.15; O -5.19 -4.02 4.92; Si -3.46 -3.77 -6.44; O -6.35 -4.98 1.59; Mo -1.22 -5.08 -6.38; Si 5.27 3.21 5.56; Si -3.48 4.06 -6.44; Si -7.20 -3.75 2.18; O 1.14 -1.13 8.29; O -7.89 -2.89 1.02; Si -1.26 5.35 -6.45; O -1.45 -0.60 8.33; Mo 7.78 2.77 -2.01; Mo 5.54 -1.15 -6.42; O -5.64 0.56 6.46; Si 5.52 1.45 -6.42; Si -5.73 0.15 -6.44; Mo -6.87 -3.12 -4.18; O 7.98 2.23 2.44; Mo -0.08 0.77 -8.63; O -0.45 4.08 7.68; O 2.28 5.73 6.30; Mo 3.31 -5.09 -6.40; Si 2.15 -0.63 -8.55; Si -0.11 -1.82 -8.73; O 5.87 4.56 4.94; Si -5.73 -2.48 -6.41; Si -2.38 -0.55 -8.62; Si 3.25 5.36 -6.43; Si -7.95 -3.78 -1.91; O 3.31 0.48 8.39; O -2.79 2.84 8.11; Si 3.18 4.68 7.13; Mo 6.65 4.73 -4.16; O -3.61 -2.15 8.17; Si 2.13 2.20 -8.69; Si -2.34 2.10 -8.71; Si -0.16 -0.93 9.23; Si 1.34 -5.49 7.40; O 2.20 3.93 8.16; Si 5.53 4.06 -6.40; Si -0.11 3.40 -8.76; Mo 2.19 -3.13 -8.61; Mo -2.33 -3.13 -8.61; O 6.30 2.69 6.67; Si 7.72 5.35 -1.88; O 0.54 2.29 9.29; Si 0.72 3.81 8.77; Si -5.75 -5.38 5.59; Si -0.13 -4.44 -8.61; Mo -4.63 0.78 -8.61; Mo 4.43 0.78 -8.74; Si -6.84 -5.73 -4.20; O -8.37 -4.36 3.08; Si 4.44 -1.82 -8.74; Mo -5.73 -5.09 -6.41; Si -4.59 -1.84 -8.73; O 2.66 -5.06 8.26; Mo 2.16 4.73 -8.66; Mo -2.36 4.72 -8.69; O -5.39 2.27 8.40; O 5.99 0.72 8.34; Si -4.01 2.59 9.13; Si 4.39 3.42 -8.72; Si 4.68 0.42 9.26; O 0.31 0.14 10.39; Si 7.08 1.53 7.46; Si -4.61 3.38 -8.70; Mo 7.80 2.75 -6.40; O -0.53 -2.17 10.24; O 8.72 5.71 1.18; O 4.38 5.47 7.84; Si 2.20 -5.74 -8.65; O -6.01 -3.17 8.17; Si -4.76 -2.80 9.10; Si -2.31 -5.72 -8.71; O -3.58 1.35 10.08; Si -4.60 -4.41 -8.71; Si -1.36 0.15 -10.71; O -6.96 -4.97 6.59; O -8.13 -2.59 6.71; Si 2.65 0.51 -10.52; Si -7.98 -3.77 -6.44; Si -9.12 -4.43 -4.16; Mo 1.03 -1.28 -10.90; Si 0.50 1.80 10.89; Si -6.89 -0.54 -8.68; Si 3.77 -4.65 9.34; Si 6.68 2.12 -8.66; O 0.57 4.79 10.05; Si -7.37 -3.73 7.54; O 4.90 -0.98 10.03; O -1.38 -5.04 10.00; Mo -1.24 2.74 -10.88; Si 1.03 -3.79 -10.66; O 2.99 -3.60 10.36; Si 7.78 5.36 -6.42; Mo -6.87 -3.11 -8.61; Mo -3.51 -1.20 -10.85; O 4.47 1.54 10.45; O -4.14 -4.06 9.92; Si -1.30 -2.44 -11.29; O -4.28 3.85 10.13; O -5.29 -1.79 10.27; Mo 3.25 2.81 -10.92; Si -3.52 1.37 -11.18; Mo 6.67 4.73 -8.61; Si 3.25 -2.47 -11.16; Si 5.51 5.46 9.02; O 8.64 5.15 6.36; O 5.34 4.08 9.88; Si 1.02 4.21 -11.25; Mo -1.13 -5.05 -10.95; O 6.97 5.55 8.31; Si -5.71 0.17 -10.78; Si -3.53 3.95 -11.13; Mo 5.59 -1.23 -10.99; Si -1.22 5.37 -11.10; Si 5.58 1.60 -10.96; Mo 3.27 -5.07 -10.88; Si -6.84 -5.73 -8.68; Si -3.45 -3.89 -11.34; Si 3.31 5.36 -10.84; Si -5.74 -2.40 -11.15; O -8.42 -4.17 8.68; Mo -5.75 -5.02 -10.81; Si 5.61 4.10 -11.37; Si -9.15 -4.45 -8.69; Mo 7.81 2.73 -10.80; Si -7.88 -3.73 -10.76; Si 7.83 5.27 -10.77; O -9.28 -5.83 10.40"}, "notes_on_the_results": {"doubts": ["The clean interface is only metastable. ", "A form that counts at the interface moves three or more of the host's atoms by over 0.6 Å in this narrow cell, so its energy may depend on the coverage. ", "In r²SCAN, at the interface, the cell without the guest is magnetic, which may be an artefact."]}, "run_times": ["relaxations with the learned potential PET-MAD, which propose the guest's sites, 3 runs (81 to 260 atoms): 62 to 1,113 s each on 16 vCPUs (AMD EPYC, Intel Xeon).", "r²SCAN relaxation, 4 runs (81 atoms): 50 to 327 s each on 8 vCPUs (AMD EPYC, Intel Xeon).", "r²SCAN single point, with a search for lower electronic states, in the DFT code, 4 runs (81 atoms): 213 to 633 s each on 8 vCPUs (AMD EPYC, Intel Xeon).", "PBEsol stresses of the perfect crystal, for its lattice, in the DFT code (3 atoms): 20 s on 16 vCPUs (AMD EPYC).", "PBEsol single point, with a search for lower electronic states, in the DFT code, 4 runs (81 atoms): 126 to 519 s each on 8 vCPUs (AMD EPYC, Intel Xeon).", "RPBE stresses of the perfect crystal, for its lattice, in the DFT code (3 atoms): 19 s on 16 vCPUs (AMD EPYC).", "RPBE single point, with a search for lower electronic states, in the DFT code, 4 runs (81 atoms): 143 to 217 s each on 8 vCPUs (AMD EPYC, Intel Xeon).", "r²SCAN relaxation, 8 runs (260 atoms): 205 to 1,407 s each on 16 vCPUs (AMD EPYC, Intel Xeon).", "r²SCAN single point, with a search for lower electronic states, in the DFT code, 4 runs (260 atoms): 47 to 262 s each on one H200.", "r²SCAN single point, with a search for lower electronic states, in the DFT code, 5 runs (260 to 432 atoms): 68 to 352 s each on one H100.", "PBEsol single point, with a search for lower electronic states, in the DFT code, 5 runs (260 to 432 atoms): 23 to 130 s each on one H100.", "PBEsol single point, with a search for lower electronic states, in the DFT code, 2 runs (260 atoms): 39 to 122 s each on one H200.", "RPBE single point, with a search for lower electronic states, in the DFT code, 5 runs (260 to 432 atoms): 29 to 152 s each on one H100.", "RPBE single point, with a search for lower electronic states, in the DFT code, 2 runs (260 atoms): 56 to 138 s each on one H200.", "r²SCAN relaxation, 2 runs (260 atoms): 42 to 58 s each on one H200.", "r²SCAN relaxation, 5 runs (260 to 432 atoms): 18 to 124 s each on one H100.", "rev-vdW-DF2 stresses of the perfect crystal, for its lattice, in the DFT code (3 atoms): 36 s on 16 vCPUs (Intel Xeon).", "rev-vdW-DF2 single point, with a search for lower electronic states, in the DFT code, 2 runs (81 atoms): 119 to 146 s each on 8 vCPUs (AMD EPYC).", "rev-vdW-DF2 single point, with a search for lower electronic states, in the DFT code, 2 runs (432 atoms): 34 to 37 s each on one H100."]}